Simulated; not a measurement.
{"formula": "Li4BaZn3F12", "space_group": "R32", "property": "point defect", "of": {"defect": "Zn vacancy"}, "method": {"name": "r²SCAN supercell at one k-point, searched from several starting structures in PBEsol, corrected for its size, and set against HSE06's band edges", "program": "VASP 6.6.1, with our DFT code for the band edges and the permittivity, and pydefect 0.10.1 for the correction"}, "notes": ["Charges from +2 to −2 were calculated, in a supercell of 80 atoms whose images lie 11.0 Å apart. There, at one mean-value k-point, away from Γ, VASP relaxed 17 defect structures with PBEsol, and then, with r²SCAN, the best at each charge that the defect held. A relaxation stops, often at its first step in the second functional, once it is predicted to gain under 4 meV more in the first or 8 meV in the second, and that gain is counted. One that runs out of steps may have up to 50 meV left. The size correction (after Kumagai and Oba) uses a static permittivity taken as 22 to over 200 by axis. In our DFT code's perturbation theory with r²SCAN a polar vibration is imaginary, at 177i cm⁻¹, so the crystal has no static permittivity of its own, and that vibration is taken as real and very soft.", "The remaining notes are on the crystal's structure and ground state.", "The gap of a halide in r²SCAN is typically 25 to 35% too narrow, by our tests."], "caution": "Some of these results are doubtful; see the notes after them.", "values": {"stable_charges": null, "transition_levels": null, "formation_energy_with_fermi_level_at_valence_band_top_eV": null, "formation_energy_with_fermi_level_in_mid_gap_eV": null}, "structure": {"cell": {"a": 10.975, "c": 7.398}, "sites": [["Li", "3a", 0, 0, 0], ["Li", "9d", 0.4316, 0, 0], ["Ba", "3b", 0, 0, 0.5], ["Zn", "9e", 0.5667, 0, 0.5], ["F", "9d", 0.594, 0, 0], ["F", "9d", 0.8368, 0, 0], ["F", "18f", 0.061, 0.229, 0.6803]], "relaxed_in": "r²SCAN", "starting_structure": "a calculated one from the Alexandria database"}, "ground_state": {"method": "r²SCAN", "program": "our DFT code", "energy_above_hull_meV_per_atom": 84, "magnetic_order": "none"}, "notes_on_the_results": {"notes": ["By its imaginary polar vibration the perfect crystal would distort at 0 K, and these numbers are for the undistorted form.", "In our DFT code's perturbation theory with r²SCAN a polar vibration at Γ is imaginary, at 177i cm⁻¹, so the crystal would distort, unless zero-point motion or heat holds it. The numbers below are for its undistorted form, and may include some of that distortion's gain. Any correction for the cell's size uses a stand-in for its permittivity. So they are printed only as calculated, and, whatever is said below, none counts as a value.", "The band edges are HSE06's, by our DFT code, 7.5 eV apart. Aligned by the mean electrostatic potential, HSE06's valence-band top lies 1.35 eV below r²SCAN's, and its conduction-band bottom 0.45 eV above r²SCAN's, whose gap is 5.70 eV with the supercell's settings. Unless it is said below, a deep level stays put while those edges move, so its depth changes by that edge's shift.", "The defect's levels aren't settled, since at a charge of 0 and −2 the whole cell rearranged. Started from the same rearrangement, the perfect supercell falls by 2.18 eV in PBEsol, so at the search's rough settings the crystal itself isn't stable.", "These further numbers aren't settled. A state at a charge of −2 isn't counted, since the whole cell rearranged. r²SCAN has only that state, and so no level. The formation energy in mid-gap is then −4.42 eV, under the conditions of growth that favour the defect most."], "on_the_method": {"known_error": "This sort of defect wasn't checked systematically, but donors' levels deeper than 0.1 eV were 0.4 eV from measured ones on average, and anion vacancies' 0.6 eV; formation energies were 0.5 eV off for Schottky and Frenkel pairs, nearly all in halides, and a like calculation of neutral oxygen vacancies was 0.8 eV off."}}, "run_times": {"this_property": ["Our DFT code, r²SCAN single point (20 atoms, 54 k-points): 9 s on 4 vCPUs (Intel Xeon).", "Our DFT code, HSE06 single point with band energies (20 atoms, 3×3×3 k-mesh, bands at 3 k-points): 41 s on 16 vCPUs (Intel Xeon).", "Our DFT code, r²SCAN single point with band energies (20 atoms, 80 k-points, bands at 4 k-points): 11 s on 4 vCPUs (Intel Xeon).", "Our DFT code, r²SCAN DFPT Γ-point phonons, permittivity and Born charges with their ground state (20 atoms, 54 k-points, further k-points of its own for the field's response): 56 s on 16 vCPUs (Intel Xeon).", "pydefect, finite-size charge corrections, 5 runs: 2 to 3 s each on 4 vCPUs, summing to 14 s.", "Its runs, timed or not, include those on the perfect crystal, and any on an element, but not those behind its hull of competing phases."]}}